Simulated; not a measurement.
{"formula": "Fe4AgAl5", "space_group": "P4/mmm", "property": "surface energy and work function", "of": {"face": "(1 0 1)", "termination": "Fe, with Al at 0.10 Å beneath it as cut"}, "method": {"name": "r²SCAN on a slab", "program": "dft", "known_error": "In our r²SCAN tests on four faces of Fe and Ni, work functions were 0.25 to 1.0 eV too low, and Fe's mean surface energy matched measurement; other magnets' are untested."}, "notes": ["The slab was started in the crystal's magnetic order, and no other was tried at the face.", "The surface stress is rough: in our test on one face of a metal, it went from 0.8 to 1.9 N/m with the mesh and the thickness.", "The moments are sizes, for each element's outermost atoms, however deep those lie. Each is within a sphere whose radius is about 0.4 of its atom's shortest bond, so a change in that bond at the face changes the value by that alone.", "The cut breaks 35.9 Fe–Al (2.48 to 2.57 Å), 9.0 Ag–Al (2.79 Å), 9.0 Al–Al (2.98 Å), 4.5 Fe–Fe (2.63 to 2.98 Å) and 2.2 Ag–Ag (2.98 Å) bonds per nm², for the two new faces together.", "The slab is bare and stoichiometric. A learned potential (PET-OMat) chose its cut and starting positions, from which r²SCAN relaxed it. A reconstruction may have been missed, and no other thickness was tried.", "The remaining notes are on the crystal's structure and ground state.", "r²SCAN puts the magnetic metals Cr, Fe and Co too low in energy beside many of their compounds, so one that has been made can seem unstable, most of all where that element is among its competing phases.", "r²SCAN can give a metal moments that are too large, or that the real one lacks, and can choose the wrong order."], "values": {"surface_energy_J_per_m2": 1.94, "work_function_eV": 4.05, "tensile_surface_stress_averaged_over_directions_N_per_m": 2.3, "outer_atoms_move_out_from_slab_middle_A": {"Fe": 0.05}, "moment_within_spheres_of_topmost_atoms_μB": {"Fe": 2.86}, "their_moment_within_spheres_in_the_crystal_μB": {"Fe": 2.12}}, "structure": {"cell": {"a": 2.981, "c": 14.634}, "sites": [["Fe", "2g", 0, 0, 0.2142], ["Fe", "2g", 0, 0, 0.4102], ["Ag", "1a", 0, 0, 0], ["Al", "1d", 0.5, 0.5, 0.5], ["Al", "2h", 0.5, 0.5, 0.1246], ["Al", "2h", 0.5, 0.5, 0.3095]], "relaxed_in": "r²SCAN", "starting_structure": "a calculated one from the Alexandria database", "slab": {"atoms": 80, "thickness_A": 11.7, "surface_cell": {"a": 5.96, "b": 15.23, "gamma": 78.7}}}, "ground_state": {"method": "r²SCAN", "program": "dft", "energy_above_hull_meV_per_atom": 58, "magnetic_order": "antiferromagnetic"}, "run_times": {"this_property": ["The learned potential PET-OMat, first guess at the structure, which DFT may not use (20 atoms): 9 s on 4 vCPUs (Intel Xeon).", "The learned potential PET-OMat, screening and relaxations of candidate slabs, 4 runs: from 39 s (at most 96 atoms, 1 face) to 2.8 min (at most 96 atoms, 6 faces) on 16 vCPUs (AMD EPYC), summing to 7.2 min.", "r²SCAN relaxation in a fixed cell, 3 runs (spin-polarised, cell with vacuum): from 16 s (20 atoms, 81 k-points, 4 steps) to 6.2 min (80 atoms, 21 k-points, 8 steps) on 16 vCPUs (Intel Xeon), summing to 12 min.", "r²SCAN single point, 6 runs (spin-polarised): from 21 s (20 atoms, 845 k-points) to 7.4 min (80 atoms, 40 k-points, cell with vacuum) on 16 vCPUs (Intel Xeon), summing to 17 min.", "Together these used 9.6 vCPU-hours.", "These runs were for 3 cuts of its faces together."]}}